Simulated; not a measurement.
{"material": "amorphous Hf₅₉Ti₄₁ oxide", "family": "amorphous high-κ oxides", "design": {"base": "Hf", "second": "Ti", "second_percent": 41, "third": null, "third_percent": 0, "fourth": null, "fourth_percent": 0, "nitrogen": 0}, "nominal_atomic_percent": {"Hf": 19.67, "O": 66.67, "Ti": 13.67}, "method": "One cell of this glass, which learned potentials quenched from the melt and DFT then relaxed. One cell's values scatter about the glass's. Springs kept the hot anions from pairing. So fast a quench leaves more disorder than a real glass has, and the composition may really crystallise or unmix. VASP then calculated the cells in r²SCAN+rVV10 at one k-point, without spin. A cell counts as relaxed if no force is over 0.15 eV/Å. A learned potential proposes how the ions follow a strain or a field, and directions in which it slides are pinned. That can leave one cell's modulus a fifth too high. The moduli are Voigt's averages, an upper bound. Neighbours are counted within 1.32 times the cation's usual distance to its three nearest anions, and their means are over the cations. The mean bond length averages each kind of bond's median. The formation energy is from the elements' crystals and molecules, whose runs had their own cutoff and k-meshes, with no correction. The electrons' responses are plain r²SCAN's. The spectrum is of independent electrons on a finer mesh, with the empty bands raised by HSE06's shift. Tauc's line is fitted where α is 30,000 to 200,000 per cm, and no gap is given where it ends well below the cells' lowest transitions. The index is at 633 nm, from ε∞ in a finite field, with that spectrum's dispersion.", "check_against_measurements": {"summary": "Against measurements on dense films and bulk glasses of oxides and oxynitrides, this method's mean error, and its root-mean-square error in a change, were: density 1% low and 5% (45 cases); Young's modulus 18% low and 21% (29 cases); index 1% high and 3% (34 cases); dielectric constant κ 3% low and 37% (76 cases); Tauc gap 13% low and 23% (31 cases, and 1 with no value). Over amorphous materials of all sorts, they were 1% high and 2% for 50 bond lengths, and 1% high and 13% for 53 coordination numbers. No formation energy or thermal conductivity was compared.", "properties": {"density": {"bar": "met", "least_change_taken_as_resolved": "12%"}, "Young's modulus": {"bar": "missed, with an error in a change of 21% (23% among films), against a bar of 11% and 64% for predicting no change", "least_change_taken_as_resolved": "26%"}, "refractive index": {"bar": "missed, with an error in a change of 4.1% among films, against a bar of 3.5% and 19% for predicting no change", "least_change_taken_as_resolved": "7%"}, "dielectric constant κ": {"bar": "missed, with an error in a change of 37% (45% among films), against a bar of 15% and 90% for predicting no change", "least_change_taken_as_resolved": "57%"}, "Tauc gap": {"bar": "missed, with an error in a change of 23%, against a bar of 9% and 39% for predicting no change", "least_change_taken_as_resolved": "26%"}, "mean bond length": {"bar": "missed, with an error in a change of 2.7% among films, against a bar of 2% and 22% for predicting no change", "least_change_taken_as_resolved": "4%"}, "mean coordination number": {"bar": "missed, with an error in a change of 13% (15% among films), against a bar of 10% and 69% for predicting no change", "least_change_taken_as_resolved": "17%"}}}, "atoms_in_the_cell": {"Hf": 20, "O": 68, "Ti": 14}, "density_g_per_cm3": 7.394, "youngs_modulus_gpa": 160.207, "mean_coordination": 6.206, "mean_bond_length_angstrom": 2.043, "formation_energy_ev_per_atom": -3.569, "static_dielectric_constant": 21.162, "refractive_index": 2.228, "tauc_gap_ev": 4.159, "bulk_modulus_gpa": 129.138, "shear_modulus_gpa": 61.94, "electronic_dielectric_constant": 4.757, "hse06_gap_between_levels_at_gamma_ev": 4.407, "failures": [], "structure_from_the_learned_potential": {"cubic_cell_side_angstrom": 10.646, "positions_angstrom": {"Hf": [[6.272, 9.999, 8.29], [4.741, 10.054, 1.365], [0.849, 4.025, 3.591], [3.937, 2.616, 4.04], [8.068, 8.961, 2.456], [1.428, 1.275, 6.528], [0.148, 7.176, 2.902], [2.934, 4.694, 0.611], [9.946, 0.818, 8.786], [7.168, 1.597, 3.482], [9.247, 2.925, 5.713], [0.415, 8.295, 8.5], [8.081, 3.989, 8.552], [9.802, 3.821, 0.763], [2.027, 1.61, 1.289], [9.407, 10.28, 5.047], [7.372, 1.161, 0.142], [2.366, 10.179, 3.906], [4.282, 2.661, 8.895], [5.864, 6.901, 1.397]], "O": [[4.204, 9.405, 8.192], [2.68, 4.176, 4.646], [5.963, 3.839, 8.054], [8.293, 9.257, 6.357], [1.044, 10.352, 7.963], [0.827, 10.471, 5.187], [6.113, 6.41, 10.075], [3.777, 9.037, 5.017], [10.355, 7.721, 6.637], [4.783, 5.007, 1.25], [8.337, 4.918, 10.38], [5.895, 8.437, 6.732], [0.652, 2.342, 8.164], [5.545, 2.968, 2.802], [4.143, 4.673, 9.521], [5.659, 1.422, 4.872], [9.005, 2.456, 9.858], [1.898, 8.819, 9.84], [8.751, 6.954, 3.193], [2.298, 6.326, 10.308], [6.322, 0.65, 1.851], [7.317, 3.359, 4.866], [7.851, 2.52, 7.152], [2.406, 6.439, 2.216], [6.002, 2.675, 10.445], [0.661, 4.228, 10.048], [1.495, 5.512, 6.963], [9.436, 4.325, 4.162], [4.71, 3.635, 5.778], [5.568, 1.292, 7.685], [2.811, 3.643, 7.647], [9.069, 1.504, 4.268], [9.846, 0.995, 6.695], [5.901, 10.343, 10.233], [7.925, 0.414, 8.928], [0.602, 0.882, 10.536], [1.123, 0.008, 2.241], [3.288, 0.205, 0.061], [0.279, 2.661, 1.997], [4.961, 6.688, 3.273], [1.489, 8.172, 4.174], [0.62, 2.821, 5.295], [3.244, 8.943, 2.443], [7.596, 10.251, 3.928], [9.855, 9.072, 3.451], [10.628, 5.249, 1.964], [3.577, 0.886, 2.618], [7.471, 5.911, 8.043], [0.65, 5.892, 4.441], [7.522, 8.335, 8.675], [9.748, 4.261, 7.452], [7.485, 6.369, 5.422], [2.898, 1.235, 5.081], [7.061, 5.259, 2.292], [4.34, 8.064, 0.478], [4.433, 6.263, 7.286], [3.171, 6.637, 5.357], [6.062, 8.744, 2.279], [9.973, 9.574, 9.648], [2.999, 2.764, 10.518], [0.558, 8.235, 1.216], [7.947, 2.718, 1.66], [8.835, 10.436, 1.206], [3.016, 1.21, 8.065], [9.889, 6.898, 9.314], [2.616, 3.376, 2.373], [7.832, 7.624, 0.82], [2.178, 8.085, 7.211]], "Ti": [[7.981, 5.445, 3.962], [7.55, 7.664, 6.784], [0.882, 4.122, 8.236], [5.44, 5.577, 8.616], [2.495, 7.764, 0.658], [3.238, 4.886, 6.284], [6.128, 2.538, 6.301], [3.951, 8.121, 6.594], [2.8, 10.285, 8.996], [6.251, 3.803, 1.413], [1.175, 7.061, 5.83], [3.411, 7.358, 3.6], [10.624, 10.013, 0.818], [8.136, 6.911, 9.766]]}}, "structure_relaxed_by_dft": {"cubic_cell_side_angstrom": 10.616, "positions_angstrom": {"Hf": [[6.287, 9.971, 8.234], [4.742, 10.028, 1.356], [0.851, 4.009, 3.579], [3.932, 2.617, 4.015], [8.035, 8.953, 2.456], [1.435, 1.285, 6.506], [0.129, 7.148, 2.893], [2.881, 4.686, 0.595], [9.93, 0.822, 8.756], [7.157, 1.607, 3.465], [9.221, 2.939, 5.706], [0.416, 8.266, 8.473], [8.034, 3.954, 8.552], [9.767, 3.794, 0.782], [2.036, 1.596, 1.279], [9.373, 10.256, 5.061], [7.366, 1.138, 0.139], [2.358, 10.148, 3.894], [4.273, 2.652, 8.872], [5.84, 6.878, 1.397]], "O": [[4.199, 9.375, 8.153], [2.665, 4.177, 4.616], [5.928, 3.835, 8.013], [8.215, 9.311, 6.414], [1.043, 10.327, 7.937], [0.822, 10.443, 5.18], [6.12, 6.343, 10.066], [3.763, 9.015, 5.005], [10.283, 7.73, 6.607], [4.751, 4.99, 1.248], [8.329, 4.899, 10.362], [5.884, 8.368, 6.71], [0.678, 2.343, 8.158], [5.531, 2.949, 2.768], [4.122, 4.664, 9.498], [5.63, 1.427, 4.841], [8.995, 2.439, 9.838], [1.872, 8.828, 9.834], [8.704, 6.929, 3.177], [2.286, 6.328, 10.242], [6.318, 0.634, 1.846], [7.285, 3.358, 4.846], [7.812, 2.509, 7.128], [2.398, 6.408, 2.195], [6.016, 2.674, 10.379], [0.709, 4.199, 10.064], [1.472, 5.495, 6.933], [9.4, 4.32, 4.139], [4.685, 3.641, 5.751], [5.557, 1.281, 7.654], [2.808, 3.64, 7.631], [9.049, 1.506, 4.274], [9.829, 1.027, 6.682], [5.898, 10.312, 10.189], [7.914, 0.418, 8.89], [0.616, 0.88, 10.498], [1.132, 10.604, 2.225], [3.3, 0.211, 0.046], [0.283, 2.637, 2.004], [4.952, 6.641, 3.276], [1.479, 8.151, 4.155], [0.621, 2.834, 5.296], [3.234, 8.904, 2.422], [7.571, 10.232, 3.929], [9.81, 9.032, 3.468], [10.599, 5.231, 1.963], [3.581, 0.877, 2.603], [7.466, 5.883, 8.025], [0.636, 5.88, 4.436], [7.498, 8.292, 8.671], [9.712, 4.232, 7.465], [7.478, 6.351, 5.426], [2.88, 1.249, 5.046], [7.046, 5.24, 2.265], [4.34, 8.04, 0.451], [4.373, 6.25, 7.29], [3.15, 6.624, 5.34], [6.03, 8.709, 2.291], [9.935, 9.541, 9.613], [3.013, 2.747, 10.494], [0.547, 8.199, 1.215], [7.934, 2.704, 1.654], [8.821, 10.416, 1.198], [3.023, 1.209, 8.023], [9.888, 6.859, 9.297], [2.606, 3.365, 2.358], [7.81, 7.613, 0.824], [2.152, 8.053, 7.203]], "Ti": [[7.943, 5.423, 3.947], [7.559, 7.635, 6.78], [0.888, 4.12, 8.229], [5.416, 5.564, 8.596], [2.495, 7.749, 0.645], [3.22, 4.875, 6.255], [6.099, 2.535, 6.277], [3.949, 8.097, 6.588], [2.795, 10.26, 8.96], [6.221, 3.805, 1.382], [1.152, 7.061, 5.806], [3.401, 7.326, 3.582], [10.606, 9.97, 0.797], [8.131, 6.881, 9.755]]}}, "run_times": ["melt and quench on the learned potential PET-MAD-S 1.6 (with VASP's single points, to correct its pressure), 3 runs (102 atoms): 5,395 to 6,738 s each on 4 vCPUs (AMD EPYC).", "r²SCAN+rVV10 relaxation in VASP, 6 runs (99 to 102 atoms): 433 to 1,187 s each on 16 vCPUs (AMD EPYC, Intel Xeon).", "r²SCAN response to a field in VASP, 4 runs (102 atoms): 888 to 1,934 s each on 16 vCPUs (AMD EPYC, Intel Xeon).", "r²SCAN+rVV10 force constants in VASP, 4 runs (102 atoms): 697 to 2,130 s each on 16 vCPUs (AMD EPYC, Intel Xeon).", "r²SCAN+rVV10 elastic constants in VASP, 6 runs (99 to 102 atoms): 1,168 to 3,913 s each on 16 vCPUs (AMD EPYC, Intel Xeon).", "HSE06 levels in VASP, 4 runs (102 atoms): 179 to 369 s each on 16 vCPUs (AMD EPYC, Intel Xeon).", "r²SCAN optical spectrum in VASP, 4 runs (102 atoms): 530 to 974 s each on 16 vCPUs (AMD EPYC, Intel Xeon).", "melt and quench on the learned potential PET-MAD-S 1.6, 3 runs (99 to 102 atoms): 3,831 to 4,366 s each on 4 vCPUs (Intel Xeon)."]}